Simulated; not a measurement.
{"formula": "La4Mg5Co2", "space_group": "P2/m", "property": "Bader charges", "method": {"name": "r²SCAN, with Bader's analysis of the density", "program": "our DFT code", "known_error": "In our tests on over 100 crystals, our DFT code's and VASP's mean charges of an element differed by 0.01 e in the median, and by about 0.3 e at most, in perchlorates, where our DFT code's match a calculation with all the electrons."}, "notes": ["Sites are numbered by element in the order of the structure's list, and are given only where an element's atoms differ by 0.05 e or more.", "A Bader charge is not an oxidation state: in a salt it's usually smaller, and in an alloy it also counts how the atoms share the space.", "Our own script averages the atoms' charges, and gives any maximum of the density on a bond between two like atoms of a non-metal or metalloid to those atoms.", "Electrons between the atoms, as in an electride, count as an atom's unless the density has a maximum there.", "The remaining notes are on the crystal's structure and ground state.", "r²SCAN puts the magnetic metals Cr, Fe and Co too low in energy beside many of their compounds, so one that has been made can seem unstable, most of all where that element is among its competing phases."], "values": {"mean_charges_e": {"La": 0.88, "Mg": 0.01, "Co": -1.79}, "charges_of_unlike_sites_e": {"La1": 0.97, "La2": 0.8, "Mg1": -0.47, "Mg2": 0.14, "Mg3": 0.12}, "mean_basin_volumes_Å3": {"La": 27.6, "Mg": 26.9, "Co": 25.9}}, "structure": {"cell": {"a": 8.176, "b": 3.679, "c": 9.902, "beta": 94.85}, "sites": [["La", "2m", 0.3009, 0, 0.5514], ["La", "2m", 0.3357, 0, 0.1688], ["Mg", "1b", 0, 0.5, 0], ["Mg", "2n", 0.0441, 0.5, 0.328], ["Mg", "2n", 0.3123, 0.5, 0.8522], ["Co", "2n", 0.4155, 0.5, 0.3553]], "relaxed_in": "r²SCAN", "starting_structure": "a calculated one from the Alexandria database"}, "ground_state": {"method": "r²SCAN", "program": "our DFT code", "energy_above_hull_meV_per_atom": 140, "magnetic_order": "none"}, "run_times": {"this_property": ["Our DFT code, r²SCAN single point with Bader charges (11 atoms, 280 k-points): 24 s on 16 vCPUs (Intel Xeon)."]}}